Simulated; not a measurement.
{"formula": "As2TeSe2", "space_group": "R-3m", "property": "one free layer's structure and bands, and the energy to peel it off the crystal", "method": {"name": "r²SCAN+rVV10, with HSE06 for the gap that is marked so", "program": "dft", "known_error": "In our tests its exfoliation energies lay within the wide scatter of measurements for three crystals and 35% under the one measurement for a fourth, the gaps of 11 monolayers were on average a fifth narrower than tunnelling spectra give on a substrate (which itself narrows them), and the ionisation energies of three dichalcogenides were within 0.15 eV of the usual values on a substrate, so that with the narrow gaps their affinities came out 0.4 to 0.6 eV too large, while wide-gap BN's ionisation energy was 1.5 eV too small. Those tests were all without HSE06."}, "notes": ["Here k is in the reciprocal vectors of the layer's cell.", "The layer's other figures leave out spin–orbit coupling.", "The shortest contact between the crystal's layers is Se–Se.", "The layer was relaxed with about 14 Å of vacuum between its images, keeping its symmetry, and wasn't tested for distortions or unstable vibrations. Its cell is converged to about 0.3% by its stress, with any steps made between relaxations in fixed cells.", "The space group and the ground state are the bulk crystal's, as are the sizes of the errors in the later notes, though their warnings about the method hold for the layer too."], "caution": "Some of these results are doubtful; see the notes after them.", "values": {"exfoliation_energy_meV_per_Å2": 21.9, "exfoliation_energy_meV_per_atom": 57, "layer_band_gap_eV": 0.78, "layer_gap_is_direct": false, "layer_least_direct_gap_eV": 0.94, "layer_valence_top_at": "a point near k = (0.11, 0.1)", "layer_conduction_bottom_at": "a point 0.2 of the way from Γ to M", "layer_band_gap_hse06_eV": 1.05, "layer_band_gap_with_spin_orbit_eV": 0.75, "layer_ionisation_energy_eV": 5.53, "layer_electron_affinity_eV": 4.75, "layer_magnetic_order": "none", "layer_thickness_between_outermost_nuclei_Å": 6.71, "layer_strain_when_freed_percent": -0.6, "layer_spacing_in_the_crystal_Å": 9.49, "shortest_contact_between_layers_Å": 3.59}, "structure": {"free_layer": {"layer_group_in_its_standard_setting": "p-3m1", "cell": {"a": 3.85, "b": 3.85, "gamma": 120.0}, "columns": ["element", "x", "y", "height_Å"], "atoms": [["As", 0.6667, 0.3333, -1.933], ["As", 0.3333, 0.6667, 1.933], ["Te", 0.0, 0.0, 0.0], ["Se", 0.3333, 0.6667, -3.355], ["Se", 0.6667, 0.3333, 3.355]], "relaxed_in": "r²SCAN+rVV10"}, "bulk_crystal": {"cell": {"a": 3.872, "c": 28.462}, "sites": [["As", "6c", 0, 0, 0.4009], ["Te", "3a", 0, 0, 0], ["Se", "6c", 0, 0, 0.2161]], "relaxed_in": "r²SCAN+rVV10", "starting_structure": "a calculated one from the Alexandria database"}}, "ground_state": {"method": "r²SCAN+rVV10", "program": "dft", "energy_above_hull_meV_per_atom": 72, "magnetic_order": "none"}, "notes_on_the_results": {"notes": ["Where the edges lie is less sure than the gap, since other valleys may come close.", "In HSE06, by the DFT code, at the same positions and without spin–orbit coupling, the layer's gap is 1.05 eV, indirect by 0.15 eV. The crystal's gap in HSE06 is 0.59 eV.", "In the DFT code's r²SCAN+rVV10, the layer's gap is 0.75 eV with spin–orbit coupling and 0.78 eV without.", "The remaining notes are on the crystal's structure and ground state.", "Another structure of this formula, one built by analogy with a form of Sb₂TeSe₂, in space group R3m, lies 51 meV per atom below the crystal.", "In r²SCAN+rVV10, a gap as narrow as this crystal's is often half the real one, or less."]}, "run_times": {"this_property": ["r²SCAN+rVV10 single point, 8 runs (5 atoms): from 8 s (64 k-points, cell with vacuum) to 15 s (256 k-points) on 4 vCPUs (AMD EPYC), summing to 82 s.", "r²SCAN+rVV10 relaxation in a fixed cell, 3 runs (5 atoms, 64 k-points, cell with vacuum): from 11 s (4 steps) to 11 s (5 steps) on 4 vCPUs (AMD EPYC), summing to 33 s.", "r²SCAN+rVV10 single point with band energies, 10 runs (5 atoms, 64 k-points, cell with vacuum): from 8 s (bands at 17 k-points) to 18 s (bands at 59 k-points) on 4 vCPUs (AMD EPYC), summing to 2.0 min.", "HSE06 single point with band energies, 2 runs (5 atoms): 13 s (121 k-points, bands at 4 k-points) and 27 s (98 k-points, bands at 6 k-points, cell with vacuum) on 16 vCPUs (AMD EPYC).", "r²SCAN+rVV10+SOC single point with band energies (5 atoms, 98 k-points, bands at 10 k-points, cell with vacuum): 14 s on 16 vCPUs (AMD EPYC).", "Together these used 30 vCPU-minutes."]}}